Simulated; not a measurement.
{"property": "core-level binding energies and their shifts (XPS)", "surface": "bare W(110)", "species": "C2H4 (ethylene), adsorbed whole. 1 of its C is bonded to 2 W of the surface; 1 of its C is bonded to 3 W of the surface; 2 of its H are each bonded to 1 W of the surface.", "structure_from": "r²SCAN+rVV10 in our DFT code relaxed it, after a search with a learned potential. It's the lowest structure found in which the adsorbate stays whole, and its reactions, which may lead lower, weren't searched for. In that functional it lies at -2.22 eV from the clean slab and the free adsorbate.", "series": ["Core levels after adsorption of the C2 hydrocarbons on bare W(110), changing the order of the C–C bond", "Core levels after adsorption of C2H4 on the close-packed faces of bare metals, changing the metal", "Core levels after adsorption of C2H4 on the metals, nitrides and oxides that meet in selective deposition, changing the surface"], "slab": "The slab was cut from the bulk crystal, with 4 atomic layers. The lowest 2 are held at the bulk's places. Here its cell has 64 W, 2 C and 4 H in all, on 1.13 nm², which makes 0.88 of the added species per nm².", "definition": "A binding energy is the energy that takes one electron out of that atom's core shell, with the other electrons relaxed and the nuclei held, as in the main line of an X-ray photoelectron spectrum (XPS). It counts from the Fermi level. For a shift from a gas, the clean face's work function is added. A shift is this line less the other, so that a positive one is a higher binding energy. Its initial-state part is the change in the depth of the shell's Kohn–Sham level without a hole, and its final-state part is the rest, which is negative where the hole is better screened. Satellites, multiplets and vibrations are left out.", "method": "Plane-wave PAW DFT in VASP 6.6.1, in r²SCAN, RPBE and PBEsol, all on that one structure, with a cutoff of 450 eV, real-space projectors, Gaussian smearing of 0.15 eV, a Γ-centred 3×3 mesh, and the Coulomb kernel cut off across the vacuum. The PAW files are W_sv_GW, C and H. Each energy is the difference of two self-consistent total energies, with and without the hole (ΔSCF). The hole is spherical and has no spin, and the rest of the core is frozen. The runs have no spin. The electron goes to the Fermi level. Our own classical correction, for a charge and its mirror image with the calculated dipole, takes out the repulsion of the hole's periodic images. Charges are Bader's, from critic2, and count the hole's own. They're only a rough guide to a shift, since a hole makes its atom's basin swell, and the border between two atoms of one element moves easily. So a species' gain of Bader electrons overstates what the hole draws from the slab, most of all where its atom is bonded to the surface. A bond here is a distance within about 0.4 Å of the sum of two covalent radii.", "scale": "The calculation gives only differences, so each functional is made to match one measured line of each element, which no shift depends on: C 1s at 290.84 eV in CH4 gas (as given by Wang and Chong, 2025); W 4f7/2 at 31.4 eV from the Fermi level in tungsten (as given by the X-Ray Data Booklet).", "known_errors": "Our lab check was on faces of metals, clean and with atoms or small molecules. r²SCAN missed 19 measured shifts of the substrate's own top atoms by 0.07 eV on average, or 20% of their mean size (RPBE by 0.06 eV and PBEsol by 0.06 eV), and by 0.1 at most, and had the right sign in 15 of the 15 of 0.2 eV or more. It missed 34 binding energies by 0.20 eV on average, or 0.05% (RPBE by 0.26 eV and PBEsol by 0.27 eV), and by 0.7 at most. In a change of those from one species or surface to another it missed by 0.29 eV, or 23% of the changes' mean size. That met our own marks. It had no case like this one, with such a species on this sort of substrate, so these values' errors may be larger. On the molecules by which we chose the PAW files, r²SCAN's shifts differed on average from those of all-electron PySCF, whose whole core relaxes, by 0.05 eV for C (1%; 10 molecules; 0.03 eV in the final-state part alone) and 0.07 eV for W (1%; 4 molecules; 0.03 eV in the final-state part alone). In tests on Al, Cu or Ru, a line moved by 0.02 eV on average and 0.07 at most with the holes twice as far apart, at the same coverage (6 holes, in PBEsol); by 0.01 eV on average and 0.02 at most with a finer k-mesh (6 holes, in PBEsol); by 0.04 eV on average and 0.14 at most with a cutoff of 600 eV and exact projectors (6 holes, in r²SCAN). At the top of a tall species the holes' distance moved one by 0.11 eV. No thicker slab of a metal was tested. No shift of a surface species from a free molecule was checked against measurements, and such a one also has the error of the face's vacuum level. The lines are for this coverage, and include the field of the species in the other cells. In three PBEsol tests outside metals, a quarter of the coverage moved a line by 0.14 to 0.37 eV, or 14 to 27% of the species' change to the vacuum level. A line also depends on its structure: bonds 0.02 Å shorter moved one molecule's Hf 4f by 0.22 eV.", "substrate": {"about": "Its own lines are of a hole in a supercell of 64 atoms of the bulk crystal, at the slab's calculated lattice. The scales' crystals have lattices of their own, so even a pure metal's line can differ a little from the one that sets its scale.", "binding_energy_eV": {"W 4f7/2": {"r²SCAN": 31.39, "RPBE": 31.39, "PBEsol": 31.39}}, "clean_face's_work_function_eV": {"r²SCAN": 4.92, "RPBE": 4.68, "PBEsol": 4.92}, "work_function_with_the_species_in_r²SCAN_eV": 4.48}, "lines": [{"line": "C 1s", "atom": "C1", "which_is": "C in C2H4, bonded to 2 H and C, and to 3 W of the surface", "atoms_like_it_with_itself": 1, "bond_lengths_ang": {"H": [1.1, 1.16], "C": [1.51], "surface W": [2.34, 2.43, 2.45]}, "height_over_the_clean_face's_outermost_heavy_atom_ang": 1.7, "binding_energy_eV": {"r²SCAN": 284.54, "RPBE": 284.62, "PBEsol": 284.71}, "shifts": [{"from": "free C2H4's C bonded to 2 H and C", "eV": {"r²SCAN": -1.37, "RPBE": -1.51, "PBEsol": -1.3}, "initial-state_part_in_r²SCAN_eV": 2.27, "final-state_part_in_r²SCAN_eV": -3.64}], "in_r²SCAN": {"bader_charge_without_and_with_the_hole_e": [-0.55, -1.24], "species'_gain_of_bader_electrons_with_the_hole": 0.7, "correction_for_the_hole's_images_already_included_eV": 0.0}}, {"line": "C 1s", "atom": "C2", "which_is": "C in C2H4, bonded to 2 H and C, and to 2 W of the surface", "atoms_like_it_with_itself": 1, "bond_lengths_ang": {"H": [1.09, 1.13], "C": [1.51], "surface W": [2.17, 2.47]}, "height_over_the_clean_face's_outermost_heavy_atom_ang": 1.9, "binding_energy_eV": {"r²SCAN": 284.09, "RPBE": 284.16, "PBEsol": 284.25}, "shifts": [{"from": "free C2H4's C bonded to 2 H and C", "eV": {"r²SCAN": -1.83, "RPBE": -1.96, "PBEsol": -1.77}, "initial-state_part_in_r²SCAN_eV": 1.72, "final-state_part_in_r²SCAN_eV": -3.55}], "in_r²SCAN": {"bader_charge_without_and_with_the_hole_e": [-0.46, -1.21], "species'_gain_of_bader_electrons_with_the_hole": 0.7, "correction_for_the_hole's_images_already_included_eV": -0.01}}, {"line": "W 4f7/2", "atom": "W3", "which_is": "surface W bonded to 10 W, and to 2 C of the species", "atoms_like_it_with_itself": 1, "bond_lengths_ang": {"W": "2.72 to 3.19", "species C": [2.17, 2.45]}, "height_over_the_clean_face's_outermost_heavy_atom_ang": 0.1, "binding_energy_eV": {"r²SCAN": 31.31, "RPBE": 31.31, "PBEsol": 31.32}, "shifts": [{"from": "the substrate's own line", "eV": {"r²SCAN": -0.08, "RPBE": -0.08, "PBEsol": -0.08}, "initial-state_part_in_r²SCAN_eV": 0.03, "final-state_part_in_r²SCAN_eV": -0.11}], "in_r²SCAN": {"bader_charge_without_and_with_the_hole_e": [0.32, -0.27], "correction_for_the_hole's_images_already_included_eV": 0.0}}, {"line": "W 4f7/2", "atom": "W4", "which_is": "surface W bonded to H and 10 W, and to C of the species", "atoms_like_it_with_itself": 2, "bond_lengths_ang": {"H": [2.01], "W": "2.68 to 3.19", "species C": [2.34]}, "height_over_the_clean_face's_outermost_heavy_atom_ang": 0.0, "binding_energy_eV": {"r²SCAN": 31.2, "RPBE": 31.21, "PBEsol": 31.22}, "shifts": [{"from": "the substrate's own line", "eV": {"r²SCAN": -0.19, "RPBE": -0.18, "PBEsol": -0.17}, "initial-state_part_in_r²SCAN_eV": -0.05, "final-state_part_in_r²SCAN_eV": -0.14}], "in_r²SCAN": {"bader_charge_without_and_with_the_hole_e": [0.14, -0.43], "range_of_the_like_atoms'_initial-state_shifts_from_this_one_eV": [0.0, 0.08], "correction_for_the_hole's_images_already_included_eV": 0.0}}, {"line": "W 4f7/2", "atom": "W5", "which_is": "surface W bonded to 10 W, and to C of the species", "atoms_like_it_with_itself": 1, "bond_lengths_ang": {"W": "2.70 to 3.18", "species C": [2.43]}, "height_over_the_clean_face's_outermost_heavy_atom_ang": 0.0, "binding_energy_eV": {"r²SCAN": 31.28, "RPBE": 31.28, "PBEsol": 31.29}, "shifts": [{"from": "the substrate's own line", "eV": {"r²SCAN": -0.12, "RPBE": -0.11, "PBEsol": -0.1}, "initial-state_part_in_r²SCAN_eV": 0.02, "final-state_part_in_r²SCAN_eV": -0.14}], "in_r²SCAN": {"bader_charge_without_and_with_the_hole_e": [0.16, -0.42], "correction_for_the_hole's_images_already_included_eV": 0.0}}], "agreement_of_the_functionals": {"shifts_whose_sign_they_agree_on": 3, "shifts_whose_sign_they_disagree_on": 0, "other_shifts_within_0.1_eV_of_zero_in_one_or_more": 2, "their_mean_span": "0.09 eV, or 13% of the shifts' mean size"}, "clean_face's_top_atoms'_binding_energies_in_r²SCAN_eV": ["W bonded to 10 W, 0.0 Å deep: 31.16", "W bonded to 14 W, 2.2 Å deep: 31.40"], "structure": {"about": "In Å, with z along the outward normal. The atoms with lines are numbered, and the rest of the species and the slab's nearest atoms follow.", "cell_ang": [[10.951, 0.0, 0.0], [-3.65, 10.325, 0.0], [0.0, 0.0, 20.0]], "atoms": ["C1 0.00 0.00 0.00", "C2 -0.54 1.40 0.16", "W3 0.57 1.69 -1.68", "W4 -1.25 -0.92 -1.75", "W5 1.50 -0.87 -1.71", "H -0.12 2.03 0.95", "H -1.66 1.38 0.38", "H 0.75 -0.32 0.73", "H -0.87 -0.73 0.21", "W -2.16 1.75 -1.67", "W -2.16 -2.19 -3.93", "W -0.32 0.41 -3.90", "W 2.42 0.41 -3.90", "W 0.59 -2.17 -3.91", "W 2.40 -3.44 -1.74", "W -3.97 -0.88 -1.74", "W 4.23 -0.88 -1.74", "W -0.31 -3.48 -1.76", "W 1.52 2.99 -3.93", "W -0.32 4.31 -1.76", "W 3.33 1.69 -1.74", "W -3.06 0.40 -3.90", "W -1.22 2.98 -3.89", "W -3.07 -3.47 -1.76", "W 3.33 -2.17 -3.91", "W 2.41 4.26 -1.76"]}, "run_times": ["the ground state of a slab in VASP, in PBEsol and then RPBE and then r²SCAN (70 atoms): 6,449 s on 16 vCPUs (AMD EPYC).", "a core hole of a slab in VASP, in PBEsol and then RPBE and then r²SCAN, 5 runs (70 atoms): 4,514 to 8,972 s each on 16 vCPUs (AMD EPYC)."]}